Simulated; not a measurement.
{"formula": "Ca3Ga2P4", "space_group": "C2/c", "property": "band gap", "method": {"name": "HSE06, without phonons or spin–orbit coupling, but for the values that name the coupling", "program": "dft", "known_error": "In our tests on 150 semiconductors to which it gave 1 to 4 eV, HSE06 missed the measured gap by 0.3 eV on average, and was up to about 1 eV too narrow in ionic ones."}, "notes": ["HSE06's band edges were sought on its k-mesh, at points where the ground state's bands lie at or near their edges, and where its own levels pointed to a narrower gap. So a place that symmetry doesn't fix is usually taken from those bands, and is only rough.", "Coordinates of k are in the reciprocal axes of the conventional cell."], "values": {"band_gap_eV": 1.68, "gap_type": "indirect", "valence_top_at": "Γ", "conduction_bottom_at": "near k = (0.36, 0, −0.02)", "least_direct_gap_eV": 1.79, "least_direct_gap_at": "Γ", "band_gap_with_spin_orbit_eV": 1.67}, "structure": {"cell": {"a": 12.619, "b": 9.853, "c": 6.451, "beta": 91.01}, "sites": [["Ca", "4e", 0, 0.1005, 0.25], ["Ca", "8f", 0.1215, 0.3728, 0.9758], ["Ga", "8f", 0.2026, 0.1214, 0.5917], ["P", "8f", 0.114, 0.328, 0.4786], ["P", "8f", 0.1538, 0.0879, 0.938]], "relaxed_in": "r²SCAN", "starting_structure": "a calculated one from the Materials Project"}, "ground_state": {"method": "r²SCAN", "program": "dft", "energy_above_hull_meV_per_atom": 0, "band_gap_eV": 1.31, "magnetic_order": "none"}, "notes_on_the_results": {"notes": ["At their nearest, the two edges' k-points lie 0.18 Å⁻¹ apart.", "The gap with spin–orbit coupling is HSE06's, less the 0.01 eV that the coupling takes from the gap in r²SCAN on this structure."]}, "run_times": {"this_property": ["HSE06 single point with band energies (18 atoms, 50 k-points, bands at 3 k-points): 1.9 min on 32 vCPUs (AMD EPYC).", "r²SCAN+SOC single point with band energies (18 atoms, 24 k-points, with a search for the band edges): 14 min on 16 vCPUs (AMD EPYC).", "Together these used 4.8 vCPU-hours.", "Of these, the runs added for a study of the band edges with spin–orbit coupling used 3.8 vCPU-hours."]}}